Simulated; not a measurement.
{"formula": "Na2Ni3F8", "space_group": "C2/m", "property": "magnetic ground state among collinear orders", "method": {"name": "r²SCAN+U (U = 2.4 eV on Ni)", "program": "dft", "known_error": "On oxides and halides with a U in our tests, it told rightly whether a magnet has a net moment or is an antiferromagnet in 158 of 184, missed measured ordered moments by 0.3 μB on average, and gave an order to 10 of 11 that really have none. Its competing phases and elements may have used any of our builds. Put on one zero, their energies agreed within 0.13 meV per atom in nine of ten, but about one magnetic run in fifty ended in another state."}, "notes": ["The moments are spins alone, and a site's is that within a sphere whose radius is about 0.4 of its atom's shortest bond.", "A label such as Ni1 counts that element's sites, in the structure's order.", "In our tests on five chlorides and bromides, the gap in r²SCAN with a U was up to 1.5 eV too narrow. We have tested no fluoride, whose gap may be several eV too narrow."], "caution": "Some of these results are doubtful; see the notes after them.", "values": {"magnetic_order": "ferromagnetic", "kind_of_order_is_decided_in_this_method": false, "net_moment_μB_per_formula_unit": 6.0, "magnetisation_T": 0.43, "site_moments_μB": {"Ni1": 1.75, "Ni2": 1.74, "F1": 0.08, "F2": 0.07, "F3": 0.06}, "list_of_orders": [{"order": "spins opposed in none of the Ni2–Ni2 pairs at 2.94 Å, none of the Ni1–Ni2 pairs at 3.03 Å and all at 5.44 Å", "energy_meV_per_magnetic_atom": -0.1}, {"order": "parallel spins", "energy_meV_per_magnetic_atom": 0}, {"order": "spins opposed in none of the Ni2–Ni2 pairs at 2.94 Å, half of the Ni1–Ni2 pairs at 3.03 Å and all at 5.44 Å", "energy_meV_per_magnetic_atom": 0.9}, {"order": "spins opposed in all of the Ni2–Ni2 pairs at 2.94 Å, none of the Ni1–Ni2 pairs at 3.03 Å and half at 5.44 Å", "energy_meV_per_magnetic_atom": 1.1}]}, "structure": {"cell": {"a": 11.016, "b": 6.092, "c": 5.171, "beta": 109.7}, "sites": [["Na", "4i", 0.2768, 0, 0.8438], ["Ni", "2a", 0, 0, 0], ["Ni", "4h", 0, 0.2583, 0.5], ["F", "4i", 0.1015, 0, 0.4116], ["F", "4i", 0.394, 0, 0.5647], ["F", "8j", 0.1077, 0.224, 0.8957]], "relaxed_in": "r²SCAN+U (U = 2.4 eV on Ni)", "starting_structure": "a calculated one from the Alexandria database"}, "ground_state": {"method": "r²SCAN+U", "program": "dft", "energy_above_hull_meV_per_atom": 26}, "notes_on_the_results": {"notes": ["By their coarse meshes of k-points, the list's energies can be several meV off.", "The magnetic order is undecided, since the lowest states are too close to rank with confidence. One of them has opposed spins and no net moment, and the values are for another.", "No state is clearly lower than this one, of those found from 15 collinear starts. The list's distances and energies, per Ni, are from rougher runs with fewer k-points, on the structure relaxed from parallel spins. With the full k-points, and relaxed only where that promised a gain, the best other state lies 0.1 meV per Ni lower. That is so slight that parallel spins are shown by convention. In the rougher runs, an opposed order at +0.9 meV per Ni has a gap in r²SCAN+U that is 0.10 eV wider than parallel spins'. The list leaves out further states, from +1.0 up."]}}